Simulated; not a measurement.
{"formula": "Mg3Ir2PdIn3", "space_group": "P-62m", "property": "Mössbauer parameters", "of": {"nucleus": "193Ir"}, "method": {"name": "r²SCAN", "program": "dft", "known_error": "These runs use's own PAW data, which differ from the ground state's."}, "notes": ["Spin–orbit coupling is left out, which can move the gradients at and beside Ir and In. In our tests it moved some heavy elements' by next to nothing, and Bi's in Bi₂Se₃ by over half."], "values": {"sites": {"Ir": {"isomer_shift_mm_per_s": -0.27, "quadrupole_splitting_mm_per_s": 0.52, "Vzz_1e21_V_per_m2": 3.36, "asymmetry": 0, "Vzz_axis": "along c"}}}, "structure": {"cell": {"a": 7.685, "c": 3.162}, "sites": [["Mg", "3f", 0.3858, 0, 0], ["Ir", "2d", "1/3", "2/3", 0.5], ["Pd", "1a", 0, 0, 0], ["In", "3g", 0.7087, 0, 0.5]], "relaxed_in": "r²SCAN", "starting_structure": "a calculated one from the Alexandria database"}, "ground_state": {"method": "r²SCAN", "program": "dft", "energy_above_hull_meV_per_atom": 79, "magnetic_order": "none"}, "notes_on_the_results": {"notes": ["The parameters are for atoms at rest. Velocities are for the γ ray of 73 keV. The splitting has the sign of eQVzz, for the ground level's tabulated quadrupole moment Q of +751 mb (Stone, IAEA, INDC(NDS)-0833, 2021).", "At Ir, a coarser mesh of k-points changes the quadrupole splitting by 0.06 mm/s.", "By Löwdin's projections in the DFT code, Ir's d orbitals hold 8.47 electrons, and dxy + dx²−y² − (dxz + dyz)/2 − dz² is +0.03, with z along the axis of Vzz. These counts move charge from anions to cations, so they compare only between sites with like neighbours, and to about 0.03 electron. A positive imbalance makes Vzz more positive, but uneven p orbitals, which aren't counted, often outweigh it.", "The isomer shift is against Ir metal, from the density at the nucleus by a straight line that is fitted to the measured shifts of 7 sites. So few sites make the known error itself unsure, and five of them are complex ions, which we calculated in salts of our own choice."]}, "run_times": {"this_property": ["r²SCAN single point with electric field gradients (9 atoms, 3,146 k-points): 2.1 min on 4 vCPUs (Intel Xeon).", "r²SCAN single point with electric field gradients on a coarser k-mesh as a check (9 atoms, 1,620 k-points): 76 s on 4 vCPUs (Intel Xeon).", "r²SCAN single point (9 atoms, 784 k-points): 31 s on 4 vCPUs (AMD EPYC).", "Together these used 15 vCPU-minutes."]}}